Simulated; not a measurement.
{"step": "Ru(chd)(CO)3* → Ru(CO)3* + chd*", "covered_by": "chd*, 2 in the cell, or 1.2 a nm²", "abbreviations": {"chd": "1,3-cyclohexadiene, C6H8"}, "face": "Ru(10-15)", "about": "Part of a network of reactions for the thermal atomic layer deposition of Ru on itself. The slab was cut from the crystal at rev-vdW-DF2's lattice (a = 2.711, c = 4.276 Å), and is 7.2 Å thick, with its lowest 50% of atoms held. It has narrow (0001) terraces, between steps of both close-packed sorts. In rev-vdW-DF2's tests of this slab with Cl, CO and an adatom, a finer k-mesh than the energies' moved an energy of adsorption by up to 0.01 eV (0.6%), a wider cell (where the site was the same) by 0.01 eV (0.6%), and more held layers by 0.13 eV (7.0%), where the percentages are of those energies' mean size.", "method": "Plane-wave PAW DFT in our DFT code. rev-vdW-DF2 made the structures and vibrations, from starts that learned potentials proposed, and r²SCAN+rVV10, optB88-vdW and RPBE are single points on those structures. optB88-vdW is close kin to rev-vdW-DF2, so their agreement shows little. RPBE has no dispersion, so it binds large fragments too weakly, to the slab and to each other. A star marks what is adsorbed. Energies are electronic, with no zero-point energy unless they say so. PET-MAD ran with D3 dispersion. The slab is Ru100, with its lowest 50 atoms held, in a cell of 1.69 nm² by 25 Å, with a dipole correction. Its k-mesh is 2×2 shifted for structures and 2×2 shifted for energies, which are extrapolated from a Gaussian smearing of 0.2 eV. Each energy had a search for lower electronic states. rev-vdW-DF2's also tested for a magnet, and the other methods have spin only where it found one. In a bond or a structure the slab's atoms are marked (s) and the layer's (l), and z is from the slab's highest atom under the layer alone. Atoms count as bonded within 1.22 times the sum of their covalent radii plus 0.1 Å, and hollows of different stacking aren't told apart. Wavenumbers are with the slab held still, so by the reduced mass the stretch of a bond to one of its atoms is too low, by up to about half where that atom is much the lighter. The layer is held still too, so the stretch of a heavy atom's bond to one of its light atoms can be several times too low. The layer's copies are spectators, and whatever the equation names is added to them. Every structure has that same count, which stay whole on the slab but are arranged anew, and its energy is taken against the layer alone, as its own search arranged it, which needn't be the lowest way. What is added can squeeze the spectators into the rest of a small cell, which can cost more than on a wide face at this coverage. Only a metal atom that is added, bare or in a complex, may bond to spectators, and not if one of its ligands is their like. Any other bond to one counts as another species, and so as another step. Whether such a layer would form, or last at a process's temperature, isn't tested here. Each reactant and product is at its lowest found, in a cell of its own with the whole layer. But Ru(chd)(CO)3* was sought by landing the free molecule, so a lower form may lie behind a barrier. A path may pass through such a form, and the values still count from the given one.", "the_layer_alone_in_rev-vdW-DF2": {"copies_by_their_bonds": {"C to 1 Ru (×4)": 2}}, "search": "The learned potential PET-MAD began 64 scans, tried tops in 192 further arrangements of the spectators, and refined the lowest. A further search put DFT's top on the clean face among the spectators. Another search began from a low pose of Ru(chd)(CO)3* that DFT had relaxed. DFT tried only the lowest few paths, and a lower one may exist. Moves between sites, of the spectators too, are taken to be faster than the step.", "known_errors": ["Against 15 barriers of small molecules on Ru, Rh, Ir and NiAl, derived from measurements (three are those of functionals that match molecular beams, one of them RPBE), the mean absolute error was 0.41 eV (46% of the mean size) in rev-vdW-DF2, 0.50 (55%) in r²SCAN+rVV10, 0.35 (39%) in optB88-vdW and 0.16 (18%) in RPBE. On average rev-vdW-DF2 put the 7 from the gas 0.56 eV (77%) too low, the 5 splittings on the surface 0.29 eV (31%) too low and the 3 recombinations 0.28 eV (22%) too high. In rev-vdW-DF2, 29 differences between them of over 0.2 eV (0.87 on average) were 58% off, and 86% had the right sign. So rev-vdW-DF2 missed our pass mark (0.2 eV and 25%, with differences under 50% off and 85% right in sign). RPBE met it. Trends between faces are barely tested. No measured case had a halogen, a precursor or a large ligand, or was on Mo or a silicide.", "In all 26 whole reactions that were checked against tabulated enthalpies (of metal halides, carbonyls and RuO₄), all four methods put the way from the gaseous precursor to the film too far uphill, by a mean 1.6 to 1.9 eV a molecule (47% to 57% of the mean size). Their spread doesn't show this error, and how it's shared among the steps is unknown.", "That check is of clean faces. Among spectators only two values were checked, water's binding among O on Ru and CO's barrier to burning among O on Rh (with 0.44 of a layer, against the measured 0.5), and the mean absolute error was 0.18 eV (20% of the mean size) in rev-vdW-DF2, 0.33 (37%) in r²SCAN+rVV10, 0.18 (21%) in optB88-vdW and 0.27 (30%) in RPBE. These are too few for a pass.", "A lower arrangement may exist. A fragment that is no step's reactant has seldom had such a start.", "Of 161 random states and tops on covered faces, a search twice as long from another seed found one lower by over 0.1 eV for 29 (18%), by 1.12 eV at most, and only a higher one for 25. It found one for 1 of the 2 that had none.", "In 14 random cases with no spin in the narrower cells, VASP's r²SCAN+rVV10 gave the saddles' heights over their two ends within 0.008 eV of this program's on average (1.0% of their mean size), and 0.04 eV at worst."], "outcome": "The top is a saddle that was converged on DFT's forces, with a negative curvature along its mode. DFT relaxations from its two sides gave the structures before and after it. Those could stop at 0.05 eV/Å, so either may be a shelf and no true minimum.", "top_above_the_reactants_eV": {"covered": {"rev-vdW-DF2": 0.51, "r²SCAN+rVV10": 0.61, "optB88-vdW": 0.42, "RPBE": 0.43, "range": "0.19 eV, 39% of their mean size (0.19 eV without RPBE)"}, "clean": {"rev-vdW-DF2": 0.1, "r²SCAN+rVV10": 0.04, "optB88-vdW": 0.13, "RPBE": 0.41}}, "top_above_the_free_molecule_eV": {"covered": {"rev-vdW-DF2": -3.5, "r²SCAN+rVV10": -4.08, "optB88-vdW": -3.43, "RPBE": -0.54, "range": "3.54 eV, 123% of their mean size (0.65 eV without RPBE)", "signs": "agree"}, "clean": {"rev-vdW-DF2": -4.3, "r²SCAN+rVV10": -5.02, "optB88-vdW": -4.16, "RPBE": -1.5}}, "rise_of_the_top_from_the_clean_face_eV": {"rev-vdW-DF2": 0.8, "r²SCAN+rVV10": 0.94, "optB88-vdW": 0.72, "RPBE": 0.95, "range": "0.23 eV, 27% of their mean size (0.22 eV without RPBE)", "signs": "agree"}, "entrance": "PET-MAD pressed the molecule through the layer onto the slab and lifted it off in several ways, and DFT relaxed only the highest point of the lowest one or two, with the height of its centre held and springs that keep its bonds from stretching far, which can raise it. A point whose layer then moved by over 0.8 Å is passed over, so the easiest way in may be lower. It lay 5.6 Å from the slab, and at -0.19 eV against the free molecule in rev-vdW-DF2. So no clear barrier over the gas was seen, but the potential may hide one further in. The layer moved by up to 0.4 Å in that relaxation, so a point further in may lie higher.", "rates": {"about": "By transition-state theory, at kT/h over the highest in free energy of the top and the two sides, with no tunnelling, diffusion or count of equivalent paths. Where two fragments meet, a constant is per site, and is to be multiplied by both coverages. The adsorbate's atoms vibrate harmonically on a rigid slab, with imaginary modes and those under 50 cm⁻¹ raised to that, which understates the entropy of what is loosely bound. They leave out the layer's own vibrations and the entropy of its arrangements. The products apart have no energy here, so no rise to them is counted.", "°C": [200, 300, 400], "forward": {"rev-vdW-DF2_zero_point_change_to_the_top_eV": -0.01, "rev-vdW-DF2_prefactor_over_the_top_at_300_°C_per_s": "3.3e+13", "log10_rate_constant_per_s": {"rev-vdW-DF2": [8.1, 9.1, 9.8], "r²SCAN+rVV10": [7.1, 8.2, 9.1], "optB88-vdW": [9.0, 9.9, 10.5], "RPBE": [9.0, 9.8, 10.4], "range": [1.9, 1.7, 1.4], "range_without_RPBE": [1.9, 1.7, 1.4]}}, "from_the_gas": {"about": "Of an ideal gas that is trapped at every collision, and then either leaves or takes this step, on 15 sites a nm². It assumes a free way to where the path begins, which may be a ready hole in the layer, so the real chance may be orders of magnitude lower.", "collisions_per_site_and_s_at_10_Pa": [5000.0, 4500.0, 4200.0], "log10_chance_per_collision_if_the_way_in_is_free": {"rev-vdW-DF2": [0.0, 0.0, 0.0], "r²SCAN+rVV10": [0.0, 0.0, 0.0], "optB88-vdW": [0.0, 0.0, 0.0], "RPBE": [-0.2, -0.8, -1.5], "range": [0.2, 0.8, 1.5], "range_without_RPBE": [0.0, 0.0, 0.0]}}}, "in_rev-vdW-DF2": {"apart": {"Ru(chd)(CO)3*": "Ru to 3 Ru; C to 1 Ru (×5); O to 1 Ru (×2); C to 2 Ru"}, "along_the_path": {"before": {"eV_against_the_top_on_the_structures_mesh": -0.49, "parting_Ru1–C6_Å": 2.46, "bonded": "Ru to 3 Ru; C to 1 Ru (×5); O to 1 Ru (×2); C to 2 Ru"}, "top": {"eV_against_the_top_on_the_structures_mesh": 0.0, "parting_Ru1–C6_Å": 3.47, "bonded": "Ru to 3 Ru; C to 1 Ru (×6); O to 1 Ru (×2)"}, "after": {"eV_against_the_top_on_the_structures_mesh": -0.5, "parting_Ru1–C6_Å": 3.88, "bonded": "Ru to 4 Ru; C to 1 Ru (×6); O to 1 Ru"}}, "at_the_top": {"bonds_to_the_slab_Å": {"Ru1–Ru(s)": [2.48, 2.75, 2.83], "C2–Ru(s)": [2.14], "C4–Ru(s)": [2.36], "C6–Ru(s)": [2.21], "C14–Ru(s)": [2.2], "C16–Ru(s)": [2.04], "O17–Ru(s)": [2.1], "C20–Ru(s)": [2.2], "O21–Ru(s)": [2.31]}, "own_bonds_Å": {"C2–C4": 1.45, "C4–C6": 1.42, "C6–C8": 1.52, "C8–C11": 1.54, "C2–C14": 1.43, "C11–C14": 1.52, "Ru1–C16": 2.01, "C16–O17": 1.24, "Ru1–C18": 1.89, "C18–O19": 1.16, "Ru1–C20": 1.92, "C20–O21": 1.21}, "bader_charge_e": -1.25, "bader_charges_e": {"Ru1": 0.45, "C2": -0.12, "C4": -0.11, "C6": -0.13, "C8": 0.04, "C11": 0.06, "C14": -0.14, "C16": 0.51, "O17": -1.13, "C18": 0.85, "O19": -1.12, "C20": 0.58, "O21": -1.11}, "work_function_eV": {"the_layer_alone": 4.21, "with_it": 4.32}, "wavenumbers_cm-1": "65i 32 39 51 61 84 97 107 155 166 186 191 202 268 286 291 318 341 345 363 375 411 419 469 472 502 515 518 560 699 712 769 802 838 862 879 922 972 982 1051 1092 1127 1143 1204 1249 1291 1313 1351 1390 1395 1422 1434 1438 1615 1923 2642 2879 2887 2934 2946 3009 3042 3061", "to_the_nearest_spectators_Å": ["O17–H(l) 2.81", "Ru1–H(l) 3.28"], "structure_Å": "Ru1 0.00 0.00 1.57; C2 0.37 -5.89 1.83; H3 -0.28 -6.77 1.86; C4 -0.24 -4.57 1.90; H5 -1.32 -4.52 2.02; C6 0.54 -3.39 2.06; H7 0.02 -2.53 2.49; C8 2.04 -3.47 2.28; H9 2.33 -2.77 3.08; H10 2.59 -3.08 1.38; C11 2.56 -4.88 2.61; H12 3.63 -4.95 2.36; H13 2.48 -5.04 3.70; C14 1.79 -6.00 1.93; H15 2.18 -7.01 2.15; C16 1.92 -0.18 0.99; O17 3.02 0.13 1.45; C18 0.29 -0.23 3.42; O19 0.44 -0.40 4.56; C20 -1.57 1.10 1.74; O21 -2.41 1.84 2.20; Ru(s) -0.18 1.41 -0.88; Ru(s) 1.16 -0.94 -0.74; Ru(s) -1.52 -0.88 -0.19; Ru(s) 1.17 -5.62 -0.14; Ru(s) -0.10 -3.26 -0.06; Ru(s) 4.41 0.81 0.02; Ru(s) -2.71 1.60 -0.08; H(l) 4.99 -1.54 2.56; H(l) 1.95 2.52 2.35"}}, "doubts": ["Some of these results are doubtful; see the notes after them."], "notes_on_the_results": {"doubts": ["Ru(chd)(CO)3* has a ring that lies on the surface, and holds its Ru by only one carbon, so it's well on the way to splitting.", "In rev-vdW-DF2 1 of 7 starts of Ru(chd)(CO)3* didn't stay as they were. The lowest of those became Ru(chd)(CO)2* + CO*, 0.32 eV above the given state, which may be short-lived.", "In rev-vdW-DF2 1 of 5 starts of Ru(chd)(CO)3* on the clean face didn't stay as they were. The lowest of those became Ru(chd)(CO)2* + CO*, 0.67 eV below the given state, which may be short-lived.", "On PET-MAD 11 of 64 starts of Ru(chd)(CO)3* on the clean face broke up, so it may split as it lands. Its state is only the lowest that stayed whole."]}, "run_times": ["a search for a fragment's layers with the learned potential PET-MAD (198 atoms): 7,000 s on 16 vCPUs (AMD EPYC).", "anneals by molecular dynamics, and relaxations with a learned potential, and not DFT (128 atoms): 88 s on one shared H100.", "relaxations with a learned potential, and not DFT (128 atoms): 2 s on one shared H100.", "rev-vdW-DF2 relaxation of a slab in our DFT code, 4 runs (128 atoms): 254 to 761 s each on 16 vCPUs (AMD EPYC).", "rev-vdW-DF2 single point on a slab in our DFT code, with a search for lower electronic states, 3 runs (128 to 149 atoms): 129 to 885 s each on 16 vCPUs (AMD EPYC, Intel Xeon).", "a search for a fragment's poses with the learned potential PET-MAD (121 atoms): 1,047 s on 16 vCPUs (AMD EPYC).", "a search for a step's saddles with the learned potential PET-MAD, 4 runs (121 to 149 atoms): 3,328 to 9,090 s each on 16 vCPUs (AMD EPYC, Intel Xeon).", "a search for a fragment's poses among spectators with the learned potential PET-MAD (149 atoms): 2,869 s on 16 vCPUs (Intel Xeon).", "rev-vdW-DF2 search for a saddle and its ends in our DFT code, with the learned potential PET-MAD choosing the steps, 2 runs (149 atoms): 4,482 to 37,817 s each on 16 vCPUs (Intel Xeon).", "r²SCAN+rVV10 single point on a slab in our DFT code, with a search for lower electronic states, 2 runs (128 to 149 atoms): 284 to 484 s each on 16 vCPUs (AMD EPYC, Intel Xeon).", "optB88-vdW single point on a slab in our DFT code, with a search for lower electronic states, 2 runs (128 to 149 atoms): 104 to 217 s each on 16 vCPUs (AMD EPYC, Intel Xeon).", "RPBE single point on a slab in our DFT code, with a search for lower electronic states, 2 runs (128 to 149 atoms): 68 to 106 s each on 16 vCPUs (AMD EPYC, Intel Xeon).", "rev-vdW-DF2 relaxation of a held top in our DFT code, with the learned potential PET-MAD choosing the steps (149 atoms): 894 s on 16 vCPUs (Intel Xeon).", "rev-vdW-DF2 force constants of an adsorbate by finite differences in our DFT code, 4 runs (149 atoms): 1,606 to 1,819 s each on 16 vCPUs (Intel Xeon)."]}